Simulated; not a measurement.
{"kind": "the pinning of a ferroelectric domain wall by a point defect", "material": "ZnO", "phase": "wurtzite (P6₃mc), whose non-polar parent has flat hexagonal layers. That phase is assumed, and needn't be the stable one, nor switch in practice", "condition": "on its own relaxed lattice", "wall": "180° wall on (11-20), the armchair inversion boundary", "defect": "Ga in place of Zn, with a charge of +1", "site": "at (0.333, 0.667, 0) of the non-polar parent's cell", "method": "Plane-wave PAW DFT at 0 K, with no applied field and no zero-point energy, in our DFT code, whose builds are named with the runs below. The main method is r²SCAN+rVV10, on whose forces the structures were relaxed. The periodic cell has 240 sites and two walls, and is 24 Å long. Its vectors are held at the clean cell's, midway through a step. The defect repeats every 10.4 Å along the wall, one to 116 Å², and every energy is for that area. A uniform background balances its charge, with no correction. Its images make a charged sheet, whose field can attract a wall that is more polarisable than a domain. One wall was put at 6 places, 1.6 Å apart. At each, the defect began on its own site, wherever the switching had carried that, and its diffusion wasn't searched. Deep in a domain the defect lies 7.3 Å or more from either wall. Each time DFT relaxed it, the learned potential PET-MAD then relaxed 11 shaken copies, and DFT tried the lowest other forms that it found, and those from the wall's other places, if any. A wall's stated distance leaves out any slide or lean of under a fifth of a step. At its lowest place, the host's moves and any empty site count from a clean cell whose wall lies only about there, which can shift them by 0.1 Å or more. A climbing elastic band joins each place to the next. It began on the clean wall's path, and on another too where PET-MAD found a lower one from other orders of the moving rows. The wall was held flat, so that all the rows of atoms in one plane reverse together, and PET-MAD proposed the band's steps. A wall that moves row by row meets lower barriers. The values in r²SCAN, PBEsol, LDA and HSE06 are single points on the main method's structures, stretched to each one's own lattice, which tend to agree better than separate relaxations would. Our DFT code's energies are on a shifted 2×2×1 k-mesh, at a cutoff of 540 eV (510 in HSE06). Its search for lower electronic states was on for each of those points, which were closed shells, without spin.", "numerical_checks": "For 55 cases in AlN, GaN and ZnO, a cell of 1.5 or 2 times the area, with longer columns, changed 54 bindings by 0.012 eV on average (7% of their mean size, and 0.15 eV at most, though some under 0.04 eV rose by half or more), and one by 0.22 eV, or 46% (GaN's N vacancy with a charge of +3, which took another form in the wider cell). But the barrier through the defect, less the clean wall's, fell in 46 of the 47 that have one, on average by about 100% of its mean size, and in nine enough to change its sign. For three defects in PbTiO₃, at 2.25 times the area, those two changes were 27% and 87%. For six at HfO₂'s Pbca wall, at twice the area, they were 7% and 104%, and for a charged vacancy the second changed sign. At another of HfO₂'s (010) walls three bindings fell by 8 to 38%, most for a charged vacancy that had held the wall partway through a step. So barriers, and such bindings, hold only for the cell that is named. Other walls of fluorites, and the niobates, hadn't been compared so. In 16 cases VASP's bindings on the same structures differed by 4% on average. Three times as many shaken copies changed none of 15 defects in AlN, HfO₂ and PbTiO₃ by over 1 meV, but shakes can miss a lower form altogether. Only fluorites can have had such starts, and the method says if they did. ", "series": ["The 180° wall on (11-20), the armchair inversion boundary, in ZnO, on its own relaxed lattice, with a defect at (0.333, 0.667, 0) of the non-polar parent's cell, in a supercell of 240 sites, changing the defect"], "lab_check": "No measured barrier or binding energy was found, nor any directly measured wall energy, so those are unchecked. The main method met five of six marks on walls' structure and gap, which were set beforehand. At GaN's (10-10) wall one domain's Ga layers lie 7.5 pm along c from the other's N layers, against a measured 8 ± 1 (7% less), and the wall expands by 4.7 pm, against 0 ± 4, which is the miss (1.7% of the planes' spacing; Labat et al., doi:10.1021/acsnano.5b03857). That plane is lower than (11-20), as is seen. The gap there is unchanged within 0.4%, where luminescence suggests a fall of 0.55% (arXiv:1607.04036). That met its mark only barely, so small changes of a gap shouldn't be trusted. In GaN with 31% Sc, the steps between facing columns are 2% larger for the metals, and 15% smaller for N, than those imaged in a film that its authors modelled at that share (arXiv:2312.08645).", "frame": "The wall lies in the xy plane, with the domain A above it and B below, and a step moves it upwards, so that B grows. From the non-polar parent, A's cations are shifted against its anions towards +x, and B's towards −x, and at a 90° wall both towards +z as well. A row is a line of atoms along x.", "meanings": "The binding energy is how far the lowest of the wall's places lies below the defect deep in the domain that it prefers. It's about zero or negative for a defect that repels the wall. The highest climb is the largest rise from any place to a later one as the wall passes, where steps beyond those calculated are taken to have the clean barrier.", "binding_energy_eV": {"r²SCAN+rVV10": 0.034, "r²SCAN": 0.033, "PBEsol": 0.031, "LDA": 0.033, "HSE06": 0.03}, "energy_deep_in_B_less_that_deep_in_A_eV": {"r²SCAN+rVV10": 0.0, "r²SCAN": -0.001, "PBEsol": -0.003, "LDA": -0.001, "HSE06": -0.004}, "clean_wall's_barrier_eV": {"r²SCAN+rVV10": 0.975, "r²SCAN": 0.966, "PBEsol": 0.956, "LDA": 1.039, "HSE06": 0.965}, "barrier_of_the_step_through_the_defect_upwards_and_downwards_eV": {"r²SCAN+rVV10": [1.019, 1.019], "r²SCAN": [1.014, 1.014], "PBEsol": [0.96, 0.961], "LDA": [1.03, 1.03], "HSE06": [1.026, 1.026]}, "highest_climb_to_pass_the_defect_upwards_and_downwards_eV": {"r²SCAN+rVV10": [1.042, 1.041], "r²SCAN": [1.033, 1.033], "PBEsol": [0.987, 0.99], "LDA": [1.073, 1.074], "HSE06": [1.042, 1.041]}, "agreement": "The methods agree on the sign of the defect's binding energy to the wall, and span 12% of the largest value. The methods include one that is about zero for the barrier of the step through the defect, as the mean of its two directions, less the clean wall's, and span 115% of the largest value. The methods agree on the sign of the highest climb to pass the defect, in the harder direction, less the clean wall's barrier, and span 56% of the largest value.", "as_the_wall_passes": {"states": ["defect deep in A", "wall 4.0 Å below the defect", "top of band 1", "wall 2.4 Å below the defect", "top of band 2", "wall 0.8 Å below the defect", "top of band 3", "wall 0.8 Å above the defect", "top of band 4", "wall 2.4 Å above the defect", "top of band 5", "wall 4.0 Å above the defect", "defect deep in B"], "energies_eV": {"r²SCAN+rVV10": [0.0, 0.009, 0.945, -0.034, 0.874, -0.011, 1.007, -0.012, 0.874, -0.034, 0.945, 0.009, 0.0], "r²SCAN": [0.0, 0.008, 0.936, -0.035, 0.866, -0.015, 0.999, -0.015, 0.866, -0.034, 0.936, 0.008, -0.001], "PBEsol": [0.0, 0.006, 0.925, -0.034, 0.857, -0.019, 0.941, -0.019, 0.857, -0.034, 0.924, 0.006, -0.003], "LDA": [0.0, 0.008, 1.007, -0.034, 0.935, -0.016, 1.014, -0.017, 0.934, -0.034, 1.006, 0.008, -0.001], "HSE06": [0.0, 0.007, 0.939, -0.034, 0.872, -0.019, 1.007, -0.018, 0.873, -0.034, 0.938, 0.007, -0.004]}}, "in_r²SCAN+rVV10": {"clean_wall_energy_mJ_per_m2": 213, "single_domain": {"lattice_Å": {"a": 3.226, "c": 5.195}, "change_of_polarisation_as_the_wall_passes_by_Berry_phases_µC_per_cm2": 170.3}, "deep_in_A": {"Ga in place of Zn": {"distances_to_the_nearest_counter_ions_Å": [1.86, 1.86, 1.86, 1.87, 3.2], "Bader_charge": 1.91}, "furthest_move_of_a_host_atom": "O, by 0.12 Å"}, "deep_in_B": {"Ga in place of Zn": {"distances_to_the_nearest_counter_ions_Å": [1.86, 1.86, 1.86, 1.87, 3.2], "Bader_charge": 1.91}, "furthest_move_of_a_host_atom": "O, by 0.11 Å"}, "at_the_lowest_of_the_wall's_places": {"Ga in place of Zn": {"distances_to_the_nearest_counter_ions_Å": [1.85, 1.86, 1.86, 1.87, 3.21], "Bader_charge": 1.91}, "furthest_move_of_a_host_atom": "O, by 0.12 Å"}}, "from_the_last_filled_level_to_the_first_empty_one_on_the_k-mesh_deep_in_A_deep_in_B_and_at_the_lowest_place_eV": {"about": "The charged sheet bends the bands across this cell, which can narrow these by 1 eV or more, and in a squat cell its images can widen them. So they're neither the crystal's gap nor a lone defect's level.", "r²SCAN+rVV10": [1.79, 1.79, 1.78], "HSE06": [3.0, 3.0, 2.99], "with_the_walls_and_no_defect": {"r²SCAN+rVV10": 1.92, "HSE06": 3.17}}, "structure_in_r²SCAN+rVV10": {"about": "The atoms within 3.9 Å of the defect at the lowest of the wall's places, in Å from it.", "atoms": ["Ga 0.000 0.000 0.000", "O -0.587 -0.886 -1.514", "O -0.596 1.762 0.011", "O -0.590 -0.881 1.533", "O 1.870 -0.005 0.009", "Zn 2.564 -0.973 -1.602", "O -3.206 -0.009 0.009", "Zn -0.058 -2.794 -1.585", "Zn 2.611 1.874 0.004", "Zn -2.623 1.858 0.005", "Zn -2.616 -0.945 1.631", "Zn 2.615 -0.951 1.645", "Zn -0.047 2.825 -1.600", "Zn 0.008 -2.813 1.627", "Zn 0.009 2.806 1.648", "Zn 0.008 0.011 3.259", "Zn -2.688 -0.959 -1.604", "Zn -0.663 0.023 -3.332", "O 1.970 2.780 -1.585", "O 1.962 -2.797 -1.582", "O 1.970 2.775 1.616", "O -0.631 1.855 3.223", "O -0.642 -3.719 0.017", "O 1.970 -0.005 3.221", "O 1.969 -2.794 1.614", "O -0.092 1.857 -3.292"]}, "run_times": ["r²SCAN+rVV10 relaxation of the unit cell in our DFT code, with starts or steps proposed by the learned potential PET-MAD, and its Berry phases (4 atoms): 22 s on 8 vCPUs (AMD EPYC).", "r²SCAN+rVV10 relaxations and elastic bands of a clean wall in our DFT code, with starts or steps proposed by the learned potential PET-MAD (60 atoms): 844 s on 8 vCPUs (AMD EPYC).", "r²SCAN+rVV10 single points in our DFT code, with a search for lower electronic states (60 atoms): 84 s on 8 vCPUs (AMD EPYC).", "r²SCAN+rVV10 relaxations and elastic bands of the clean wall in the defect's cell, in our DFT code, with starts or steps proposed by the learned potential PET-MAD (240 atoms): 7,492 s on 32 vCPUs (AMD EPYC 9755).", "r²SCAN+rVV10 relaxations of the defect with the wall at one place, in our DFT code, with starts or steps proposed by the learned potential PET-MAD, 8 runs (240 atoms): 184 to 475 s each on 16 vCPUs (AMD EPYC, Intel Xeon).", "r²SCAN+rVV10 relaxations in our DFT code, where the defect's forms at the wall's places differed, from each other's: 7 s on 16 vCPUs (Intel Xeon).", "r²SCAN+rVV10 elastic bands of one step of the wall, in our DFT code, with starts or steps proposed by the learned potential PET-MAD, 5 runs (240 atoms): 1,576 to 5,563 s each on 16 vCPUs (AMD EPYC, Intel Xeon).", "r²SCAN+rVV10 single points in our DFT code, with a search for lower electronic states, 2 runs (240 atoms): 507 to 2,412 s each on 16 vCPUs (AMD EPYC, Intel Xeon).", "r²SCAN relaxation of the unit cell in our DFT code, with starts or steps proposed by the learned potential PET-MAD, and its Berry phases (4 atoms): 23 s on 8 vCPUs (AMD EPYC).", "r²SCAN single points in our DFT code, with a search for lower electronic states, 2 runs (240 atoms): 753 to 1,391 s each on 16 vCPUs (Intel Xeon).", "PBEsol relaxation of the unit cell in our DFT code, with starts or steps proposed by the learned potential PET-MAD, and its Berry phases (4 atoms): 19 s on 8 vCPUs (AMD EPYC).", "PBEsol single points in our DFT code, with a search for lower electronic states, 2 runs (240 atoms): 450 to 2,511 s each on 16 vCPUs (Intel Xeon).", "LDA relaxation of the unit cell in our DFT code, with starts or steps proposed by the learned potential PET-MAD, and its Berry phases (4 atoms): 22 s on 8 vCPUs (AMD EPYC).", "LDA single points in our DFT code, with a search for lower electronic states, 2 runs (240 atoms): 348 to 2,259 s each on 16 vCPUs (AMD EPYC, Intel Xeon).", "HSE06 relaxation of the unit cell in our DFT code, with starts or steps proposed by the learned potential PET-MAD (4 atoms): 25 s on 8 vCPUs (AMD EPYC).", "HSE06 single points in our DFT code, with a search for lower electronic states, 2 runs (240 atoms): 8,762 to 20,339 s each on 32 vCPUs (Intel Xeon)."]}